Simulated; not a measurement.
{"formula": "LaPtGa3", "space_group": "I-4m2", "property": "electric field gradients and quadrupole couplings", "method": {"name": "r²SCAN", "program": "dft", "known_error": "These runs use's own PAW data, which differ from the ground state's."}, "notes": ["The gradients are for atoms at rest. Vzz is the tensor's principal value of largest size. A coupling is the size of eQVzz/h, for the isotope's tabulated quadrupole moment Q (Stone, IAEA, INDC(NDS)-0833, 2021). A site's number counts its element's sites in the structure's order.", "Spin–orbit coupling is left out, which can move the gradients at and beside Pt. In our tests it moved some heavy elements' by next to nothing, and Bi's in Bi₂Se₃ by over half.", "We haven't compared a gradient at Pt with measurement, so the known error doesn't cover it."], "caution": "Some of these results are doubtful; see the notes after them.", "structure": {"cell": {"a": 4.298, "c": 10.621}, "sites": [["La", "2a", 0, 0, 0], ["Pt", "2c", 0, 0.5, 0.25], ["Ga", "2d", 0, 0.5, 0.75], ["Ga", "4e", 0, 0, 0.3812]], "relaxed_in": "r²SCAN", "starting_structure": "a calculated one from the Materials Project"}, "values": {"sites": {"La": {"Vzz_1e21_V_per_m2": 0.81, "asymmetry": 0.0, "isotope": "139La", "quadrupole_coupling_size_MHz": 4.03, "highest_NQR_line_MHz": 0.863}, "Pt": {"Vzz_1e21_V_per_m2": -12.6, "asymmetry": 0.0, "Vzz_axis": "along c"}, "Ga1": {"Vzz_1e21_V_per_m2": -5.09, "asymmetry": 0.0, "isotope": "69Ga", "quadrupole_coupling_size_MHz": 21.1, "highest_NQR_line_MHz": 10.5}, "Ga2": {"Vzz_1e21_V_per_m2": -3.43, "asymmetry": 0.32, "isotope": "69Ga", "quadrupole_coupling_size_MHz": 14.2, "highest_NQR_line_MHz": 7.21}}}, "ground_state": {"method": "r²SCAN", "program": "dft", "energy_above_hull_meV_per_atom": 92, "magnetic_order": "none"}, "notes_on_the_results": {"notes": ["By Löwdin's projections in the DFT code, Pt's d orbitals hold 9.01 electrons, and dxy + dx²−y² − (dxz + dyz)/2 − dz² is +0.05, with z along the axis of Vzz. These counts move charge from anions to cations, so they compare only between sites with like neighbours, and to about 0.03 electron. A positive imbalance makes Vzz more positive, but uneven p orbitals, which aren't counted, often outweigh it.", "The gradient at Pt is what is left of large parts that cancel.", "At La, Ga1 and Ga2, a coarser mesh of k-points may change the gradient by up to a quarter, or by 0.04 × 10²¹ V/m² where it is small.", "The remaining notes are on the crystal's structure and ground state.", "The crystal lies 92 meV per atom above another structure of this formula, one built by analogy in space group Cmcm."]}, "run_times": {"this_property": ["r²SCAN single point with electric field gradients (5 atoms, 4,000 k-points): 47 s on 4 vCPUs (Intel Xeon).", "r²SCAN single point with electric field gradients on a coarser k-mesh as a check (5 atoms, 1,944 k-points): 15 s on 4 vCPUs (Intel Xeon).", "r²SCAN single point (5 atoms, 864 k-points): 19 s on 4 vCPUs (AMD EPYC).", "Together these used 5.4 vCPU-minutes."]}}